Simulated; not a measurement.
{"formula": "BaSc2P2", "space_group": "P-3m1", "property": "electric field gradients and quadrupole couplings", "method": {"name": "r²SCAN+rVV10", "program": "dft", "known_error": "In our tests on 74 crystals, none a known magnet or with a U, 83 quadrupole couplings lay typically 10% from the measured ones, but small ones can be far off, and in four salts with nearly degenerate d orbitals Fe's Mössbauer splittings were mostly 1.6 to 3 times too large."}, "notes": ["The gradients are for atoms at rest. Vzz is the tensor's principal value of largest size. A coupling is the size of eQVzz/h, for the isotope's tabulated quadrupole moment Q (Stone, IAEA, INDC(NDS)-0833, 2021).", "The gradients are those of the magnetic state, whose order, uneven filling of the orbitals or slight distortion can give a site a gradient or an asymmetry that the structure's symmetry forbids. Where it makes a site's atoms differ, the largest is given. An NQR line leaves out the hyperfine field of that order, which would split it."], "caution": "Some of these results are doubtful; see the notes after them.", "values": {"sites": {"Ba": {"Vzz_1e21_V_per_m2": -7.46, "asymmetry": 0.08, "isotope": "137Ba", "quadrupole_coupling_size_MHz": 42.6, "highest_NQR_line_MHz": 21.3}, "Sc": {"Vzz_1e21_V_per_m2": -1.24, "asymmetry": 0.7, "Vzz_axis": "at right angles to c", "isotope": "45Sc", "quadrupole_coupling_size_MHz": 6.59, "highest_NQR_line_MHz": 1.34}, "P": {"Vzz_1e21_V_per_m2": 1.48, "asymmetry": 0.05}}}, "structure": {"cell": {"a": 4.348, "c": 7.862}, "sites": [["Ba", "1a", 0, 0, 0], ["Sc", "2d", "1/3", "2/3", 0.3752], ["P", "2d", "1/3", "2/3", 0.721]], "relaxed_in": "r²SCAN+rVV10", "starting_structure": "a calculated one from the Open Quantum Materials Database"}, "ground_state": {"method": "r²SCAN+rVV10", "program": "dft", "energy_above_hull_meV_per_atom": 97, "magnetic_order": "antiferromagnetic"}, "notes_on_the_results": {"notes": ["At Ba and P, a coarser mesh of k-points may change the gradient by up to a quarter, or by 0.04 × 10²¹ V/m² where it is small.", "The remaining notes are on the crystal's structure and ground state.", "DFT often gives a metal weak moments that the real one lacks, so this one's may not be real.", "In its magnetic order, a distortion strains the crystal by up to 1.5% and shifts atoms by up to 0.06 Å, which is averaged out in the structure that is given."]}, "run_times": {"this_property": ["r²SCAN+rVV10 single point with electric field gradients, 2 runs (10 atoms, spin-polarised): 70 s (720 k-points) and 2.1 min (1,568 k-points) on 16 vCPUs (Intel Xeon)."]}}